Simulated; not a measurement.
{"step": "HCO* → CH* + O*", "face": "Ti₅Si₃(0001)", "about": "Part of a network of reactions for the thermal atomic layer deposition of Ti5Si3 on itself. The slab was cut from the crystal at rev-vdW-DF2's lattice (a = 7.444, c = 5.105 Å), and is 7.7 Å thick, with its lowest 53% of atoms held and Si and Ti outermost. In rev-vdW-DF2 it had the lowest surface energy of 13 endings of 3 low-index faces that aren't polar, each in its smallest cell, at chemical potentials midway between those of the film's equilibria with its two neighbouring solids. It's a magnet in rev-vdW-DF2, with up to 0.3 μB on an atom, and the learned potentials that proposed its structures take no spin. In rev-vdW-DF2's tests of this slab with Cl, CO and an adatom, a finer k-mesh than the energies' moved an energy of adsorption by up to 0.005 eV (0.2%), and more held layers by 0.08 eV (3.8%), where the percentages are of those energies' mean size. The moments lie in the slab's held underside, and the calculated crystal has none. They vary by a few μB a cell with the method and the k-mesh, at little cost in energy. r²SCAN+rVV10 would make the clean slab a stronger magnet, and 10 meV an atom lower than without spin, but that state isn't used.", "method": "Plane-wave PAW DFT in our DFT code. rev-vdW-DF2 made the structures and vibrations, from starts that learned potentials proposed, and r²SCAN+rVV10, optB88-vdW and RPBE are single points on those structures. optB88-vdW is close kin to rev-vdW-DF2, so their agreement shows little, and RPBE has no dispersion, so it binds large fragments too weakly. A star marks what is adsorbed. Each fragment is alone in its cell on a clean face, where a film that grows is crowded and rough. Energies are electronic, with no zero-point energy unless they say so. The slab is Ti54Si36, with its lowest 48 atoms held, in a cell of 1.44 nm² by 22.5 Å, with a dipole correction. Its k-mesh is 2×2 shifted for structures and 3×3 shifted for energies, which are extrapolated from a Gaussian smearing of 0.2 eV. Each energy had a search for lower electronic states. rev-vdW-DF2's also tested for a magnet, and the other methods have spin only where it found one. Wavenumbers are with the slab held still, so by the reduced mass the stretch of a bond to one of its atoms is too low, by up to about half where that atom is much the lighter. Reactants and products are each at their lowest found, and apart, from runs that aren't among those timed here. Atoms count as bonded within 1.22 times the sum of their covalent radii plus 0.1 Å, and hollows of different stacking aren't told apart.", "search": "The learned potential PET-MAD began 18 scans and 40 guesses with the bonds half made, and refined the lowest, which it also tried at 24 other places. Another learned potential climbed from 32 copies of the lowest tops. DFT tried 1 of the lowest paths, and a lower one may exist. Moves between sites and conformers are taken to be faster than the step. One calculator jumped between all these structures, which is the likely cause of any warning on its trajectory's energy.", "known_errors": ["Against 15 barriers of small molecules on Ru, Rh, Ir and NiAl, derived from measurements (three are those of functionals that match molecular beams, one of them RPBE), the mean absolute error was 0.41 eV (46% of the mean size) in rev-vdW-DF2, 0.50 (55%) in r²SCAN+rVV10, 0.35 (39%) in optB88-vdW and 0.16 (18%) in RPBE. On average rev-vdW-DF2 put the 7 from the gas 0.56 eV (77%) too low, the 5 splittings on the surface 0.29 eV (31%) too low and the 3 recombinations 0.28 eV (22%) too high. In rev-vdW-DF2, 29 differences between them of over 0.2 eV (0.87 on average) were 58% off, and 86% had the right sign. So rev-vdW-DF2 missed our pass mark (0.2 eV and 25%, with differences under 50% off and 85% right in sign). RPBE met it. Trends between faces are barely tested. No measured case had a halogen, a precursor or a large ligand, or was on Mo or a silicide.", "A random 162 steps were searched again on PET-MAD alone, about three times as hard and from another seed. In rev-vdW-DF2 its top was over 0.1 eV lower (about 14% of a typical barrier) in 24, and that much higher in 11. Only 10 of the lower ones were converged saddles that lead to the products, and those were at most 0.5 eV lower.", "As a test of the program alone, VASP made r²SCAN+rVV10 single points on the same structures for 1099 steps of smaller fragments without spin. Its barriers differed from our DFT code's by a mean 0.004 eV (0.6% of their mean size), and by at most 0.03."], "outcome": "The top is a saddle that was converged on DFT's forces, with a negative curvature along its mode. DFT relaxations from its two sides gave the structures before and after it. Those could stop at 0.05 eV/Å, so either may be a shelf and no true minimum.", "top_above_the_reactants_eV": {"rev-vdW-DF2": 0.41, "r²SCAN+rVV10": 0.44, "optB88-vdW": 0.37, "RPBE": 0.42, "range": "0.07 eV, 17% of their mean size (0.07 eV without RPBE)"}, "reaction_energy_eV": {"rev-vdW-DF2": -2.53, "r²SCAN+rVV10": -2.66, "optB88-vdW": -2.64, "RPBE": -2.16, "range": "0.50 eV, 20% of their mean size (0.13 eV without RPBE)", "signs": "agree"}, "rates": {"about": "By transition-state theory, at kT/h over the highest in free energy of the top and the two sides, with no tunnelling, diffusion or count of equivalent paths. Where two fragments meet, a constant is per site, and is to be multiplied by both coverages. The adsorbate's atoms vibrate harmonically on a rigid slab, with imaginary modes and those under 50 cm⁻¹ raised to that, which understates the entropy of what is loosely bound.", "°C": [200, 300, 400], "forward": {"rev-vdW-DF2_zero_point_change_to_the_top_eV": -0.06, "rev-vdW-DF2_prefactor_over_the_top_at_300_°C_per_s": "9.6e+12", "log10_rate_constant_per_s": {"rev-vdW-DF2": [9.2, 10.0, 10.5], "r²SCAN+rVV10": [8.9, 9.7, 10.2], "optB88-vdW": [9.6, 10.2, 10.7], "RPBE": [9.1, 9.9, 10.4], "range": [0.7, 0.5, 0.5], "range_without_RPBE": [0.7, 0.5, 0.5]}}, "backward": {"rev-vdW-DF2_zero_point_change_to_the_top_eV": 0.01, "rev-vdW-DF2_prefactor_over_the_top_at_300_°C_per_s": "6.3e+12", "log10_rate_constant_per_s": {"rev-vdW-DF2": [-18.6, -13.1, -9.2], "r²SCAN+rVV10": [-20.3, -14.5, -10.4], "optB88-vdW": [-19.4, -13.7, -9.8], "RPBE": [-14.8, -10.0, -6.6], "range": [5.5, 4.5, 3.8], "range_without_RPBE": [1.7, 1.4, 1.2]}}}, "in_rev-vdW-DF2": {"apart": {"HCO*": "C to 1 Si and 2 Ti; O to 3 Ti", "CH*": "C to 1 Si and 3 Ti", "O*": "O to 6 Ti"}, "along_the_path": {"before": {"eV_against_the_top_on_the_structures_mesh": -0.41, "parting_C1–O3_Å": 1.42, "bonded": "C to 1 Si and 2 Ti; O to 3 Ti"}, "top": {"eV_against_the_top_on_the_structures_mesh": 0.0, "parting_C1–O3_Å": 1.84, "bonded": "C to 1 Si and 2 Ti; O to 3 Ti"}, "after": {"eV_against_the_top_on_the_structures_mesh": -1.7, "parting_C1–O3_Å": 3.35, "bonded": "C to 2 Si and 2 Ti; O to 3 Ti"}}, "at_the_top": {"bonds_to_the_slab_Å": {"C1–Si(s)": [1.89], "C1–Ti(s)": [2.03, 2.39], "O3–Ti(s)": [1.92, 1.96, 2.17]}, "own_bonds_Å": {"C1–H2": 1.09}, "bader_charge_e": -2.0, "bader_charges_e": {"C1": -1.0, "H2": 0.09, "O3": -1.08}, "work_function_eV": {"clean": 4.54, "with_it": 4.45}, "d_band_centre_of_the_bonded_atoms_when_clean_eV": 0.95, "moment_of_the_cell_μB": {"clean": 2.07, "with_it": 0.49}, "largest_move_of_a_slab_atom_Å": 0.27, "wavenumbers_cm-1": "432i 245 300 405 437 543 646 926 3070", "structure_Å": "C1 0.00 0.00 1.22; H2 0.13 -0.20 2.29; O3 1.73 0.51 0.82; Ti(s) 1.57 -1.18 -0.15; Ti(s) 0.04 1.52 -0.11; Si(s) -0.98 -0.91 -0.11; Ti(s) 3.03 1.48 -0.21"}}, "doubts": ["Some of these results are doubtful; see the notes after them."], "notes_on_the_results": {"doubts": ["HCO* has no spin in r²SCAN+rVV10, which would make the slab a stronger magnet. Its energy includes rev-vdW-DF2's change with spin less the clean slab's, of -0.01 eV.", "HCO* had the program's warning on its electronic state: unconfirmed state.", "CH* has no spin in r²SCAN+rVV10, which would make the slab a stronger magnet. Its energy includes rev-vdW-DF2's change with spin less the clean slab's, of -0.02 eV.", "CH* had the program's warning on its electronic state: unconfirmed state.", "O* has no spin in r²SCAN+rVV10, which would make the slab a stronger magnet. Its energy includes rev-vdW-DF2's change with spin less the clean slab's, of -0.02 eV.", "O* had the program's warning on its electronic state: unconfirmed state.", "O* has an atom of O sunk below the slab's outer ones, and lies 0.24 eV in rev-vdW-DF2 under its lowest pose without that. Sites under a face weren't sought, so another face's or fragment's may have been missed.", "The top has no spin in r²SCAN+rVV10, which would make the slab a stronger magnet. Its energy includes rev-vdW-DF2's change with spin less the clean slab's, of -0.01 eV.", "The top had the program's warning on its electronic state: unconfirmed state."]}, "run_times": ["a search for a fragment's poses with the learned potential PET-MAD (93 atoms): 292 s on 16 vCPUs (Intel Xeon).", "a search for a step's saddles with the learned potential PET-MAD (93 atoms): 897 s on 16 vCPUs (AMD EPYC).", "rev-vdW-DF2 search for a saddle and its ends in our DFT code, with the learned potential PET-MAD choosing the steps (93 atoms): 3,160 s on 16 vCPUs (Intel Xeon).", "rev-vdW-DF2 relaxation of a slab in our DFT code (90 atoms): 360 s on 16 vCPUs (AMD EPYC).", "rev-vdW-DF2 single point on a slab in our DFT code, with a search for lower electronic states, 5 runs (90 to 93 atoms): 51 to 2,301 s each on 16 vCPUs (AMD EPYC, Intel Xeon).", "r²SCAN+rVV10 single point on a slab in our DFT code, with a search for lower electronic states, 2 runs (90 to 93 atoms): 187 to 348 s each on 16 vCPUs (AMD EPYC, Intel Xeon).", "optB88-vdW single point on a slab in our DFT code, with a search for lower electronic states, 2 runs (90 to 93 atoms): 1,352 to 1,603 s each on 16 vCPUs (Intel Xeon).", "RPBE single point on a slab in our DFT code, with a search for lower electronic states, 2 runs (90 to 93 atoms): 799 to 964 s each on 16 vCPUs (AMD EPYC).", "searches for saddles and their ends with a learned potential, and not DFT (93 atoms): 19 s on one shared H100.", "rev-vdW-DF2 force constants of an adsorbate by finite differences in our DFT code (93 atoms): 1,031 s on 16 vCPUs (Intel Xeon)."]}